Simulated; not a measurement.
{"formula": "Mn3Ni0.5Cu0.5N", "space_group": "Pm-3m", "property": "random alloy", "of": {"alloy": "Mn3Ni1-xCuxN", "x": 0.5}, "method": {"name": "r²SCAN on a special quasirandom cell of 80 atoms, at 0 K and without the entropy of mixing", "program": "The DFT code, and icet 4.0 for the arrangement", "known_error": "We have no test on such alloys, and in our tests on eight alloys of two metals, the mixing energy missed the measured or fitted one by 17 meV per atom on average, and by 48 in Cu–Au."}, "notes": ["In our tests on metals, r²SCAN made strong magnets' moments 14% too large on average, and gave moments to many that have no magnetic order, which can also shift a mixing energy.", "Without a U, r²SCAN's gap in a compound with moments on an open d shell can be several times too narrow, or missing.", "The distances are means over each shared site's 12 nearest atoms."], "values": {"mixing_energy_meV_per_atom": -7.6, "interaction_parameter_eV_per_shared_site": -0.152, "formation_energy_eV_per_atom": -0.348, "net_spin_moment_μB_per_atom": 0.0, "mean_sizes_of_spin_moments_in_atomic_spheres_μB": {"Mn": 3.05, "Ni": 0.54}, "density_g_per_cm3": 6.71, "volume_Å3_per_atom": 11.87, "volume_above_vegards_law_percent": -0.5, "mean_nearest_neighbour_distances_Å": {"Mn–Ni": 2.74, "Mn–Cu": 2.78}}, "structure": {"cell": {"a": 3.901}, "sites": [["Mn", "3c", 0, 0.5, 0.5], [{"Ni": 0.5, "Cu": 0.5}, "1a", 0, 0, 0], ["N", "1b", 0.5, 0.5, 0.5]], "relaxed_in": "r²SCAN", "starting_structure": "one between the relaxed Mn3NiN and Mn3CuN, both begun in the structure of Mn3NiN, which is a measured one from the Crystallography Open Database"}, "ground_state": {"method": "r²SCAN", "program": "dft", "energy_above_hull_meV_per_atom": 38}, "notes_on_the_results": {"notes": ["By a learned potential, Mn3NiN would distort in this structure and gain 11 meV per atom. Its energy and volume leave that out, while the alloy's cell was free to distort, so the mixing energy may be too low, and the departure from Vegard's law may be the distortion's.", "By a learned potential, Mn3CuN would distort in this structure and gain 2 meV per atom. Its energy and volume leave that out, while the alloy's cell was free to distort, so the mixing energy may be too low, and the departure from Vegard's law may be the distortion's.", "Among measured and predicted phases the hull is of Mn3N2 (I4/mmm), Mn2Cu (I4/mmm) and MnNi (Pm-3m), and lies 46 meV per atom below the end members in this structure, from which the mixing energy is taken.", "The mixing energy takes the end members on the cell's own k-points, and would be −7.5 meV per atom with them on their usual meshes. In our tests on small cells of metals, the k-points left errors of up to 4 meV per atom in the mixing energy.", "The cell's spins were started in the antiferromagnetic order that was found for Mn3NiN. Another cell, which was started in Mn3CuN's order, gave a mixing energy of 6.2 meV per atom, at x = 0.5. No other start was tried, so a lower state may exist, and a real alloy's spins may be disordered. The mixing energy is taken from each end member's own lowest state, which for Mn3CuN is ferromagnetic.", "The structure is the supercell's average, in Mn3NiN's symmetry, and the atoms lie up to 0.14 Å from its sites. A learned potential took the relaxation's first steps, and DFT finished it.", "The formation energy is relative to antiferromagnetic δ-Mn (lower in r²SCAN than its usual form), fcc Cu, ferromagnetic fcc Ni and N₂ molecules."]}, "run_times": {"this_property": ["r²SCAN single point, 9 runs (spin-polarised): from 3 s (5 atoms, 864 k-points, light settings) to 14 s (10 atoms, 432 k-points, light settings) on 4 vCPUs (AMD EPYC), summing to 76 s.", "r²SCAN single point (10 atoms, 810 k-points, spin-polarised): 12 s on 16 vCPUs (AMD EPYC).", "r²SCAN relaxation (5 atoms, 686 k-points, spin-polarised, 5 steps): 8 s on 4 vCPUs (AMD EPYC).", "r²SCAN relaxation, 3 runs (10 atoms, spin-polarised, 6 steps): from 12 s (7×7×7 k-mesh) to 14 s (300 k-points) on 16 vCPUs (AMD EPYC), summing to 39 s.", "r²SCAN single point (5 atoms, 686 k-points, spin-polarised, light settings): 9 s on 4 vCPUs (AMD EPYC).", "r²SCAN single point with band energies (10 atoms, 810 k-points, bands at 175 k-points, spin-polarised): 20 s on 16 vCPUs (AMD EPYC).", "The learned potential PET-OMat, first guess at the structure, which DFT may not use (5 atoms): 9 s on 4 vCPUs (Intel Xeon).", "r²SCAN single point, 11 runs (spin-polarised): from 8 s (5 atoms, 256 k-points) to 42 s (10 atoms, 432 k-points, light settings) on 4 vCPUs (Intel Xeon), summing to 3.6 min.", "r²SCAN single point, 4 runs (spin-polarised): from 8 s (10 atoms, 1,000 k-points) to 33 min (80 atoms, 5×5×5 k-mesh) on 16 vCPUs, summing to 49 min.", "r²SCAN relaxation (5 atoms, 686 k-points, spin-polarised, 6 steps): 16 s on 4 vCPUs (Intel Xeon).", "r²SCAN relaxation, 4 runs (spin-polarised): from 13 s (10 atoms, 294 k-points, 6 steps) to 19 min (80 atoms, 48 k-points, 7 steps) on 16 vCPUs, summing to 28 min.", "r²SCAN single point with band energies (5 atoms, 2,048 k-points, bands at 140 k-points, spin-polarised): 30 s on 4 vCPUs (Intel Xeon).", "The learned potential PET-OMat, relaxations of the shaken end members, with the choice of their supercell, 2 runs (80 atoms): 2.1 to 3.7 min each on 4 vCPUs (AMD EPYC).", "icet and the learned potential PET-OMat, search for a special quasirandom structure, and its relaxation to start DFT from, 2 runs (80 atoms): 56 s to 1.7 min each on 4 vCPUs (AMD EPYC).", "Together these used 22 vCPU-hours.", "Its runs, timed or not, include those on its pure end members."]}}